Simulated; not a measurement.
{"formula": "Sc4Ir5Al", "space_group": "P4/mmm", "property": "optical response and colour of a metal", "method": {"name": "r²SCAN", "program": "dft", "known_error": "In our tests on 21 metals, its reflectance near 633 nm missed the measured one by 4 percentage points in the median, but by 19 to 28 in copper, TiN and AuAl₂, and in an earlier test by 38 in VN."}, "notes": ["The spectrum is that of independent particles, without local fields or spin–orbit coupling. The free electrons' damping isn't calculated, but taken as 0.1 eV. The transitions between bands are smeared by 0.1 eV, and their lifetimes, which would smooth peaks and dips, are left out.", "A reflectance is a flat surface's at normal incidence, and the colour is that of its mirror reflection in daylight. They and ε are means over polarisations. The film is free-standing and has that mean ε, and the sunlight is AM1.5G. The sphere is far smaller than the wavelength, and a value for a range is a mean over photon energy. The dip is the lowest clear local minimum from 390 to 750 nm, and its place is only rough.", "The lowest plasmon is taken as the first energy at which ε₁ rises through zero with an ε₂ under 2, or under 5 if that zero is sharp. The strongest peak of energy loss can lie far higher. Over 8 eV ε₁ often grazes zero, so the plasmon can be many eV wide, and another zero could have counted. Its energy hasn't been tested against measurement."], "values": {"unscreened_plasma_energy_of_free_electrons_eV": 2.54, "least_unscreened_plasma_energy_over_polarisations_eV": 1.31, "polarisation_of_plasmon_and_onset": "across c", "lowest_plasmon_eV": 14.56, "interband_onset_eV": null, "reflectance_percent": {"450 nm": 37, "550 nm": 53, "633 nm": 58, "650 nm": 59}, "permittivity_at_633_nm": {"ε1": -5.1, "ε2": 17}, "dip_in_reflectance": {"wavelength_nm": 400, "reflectance_percent": 30}, "interband_ε2": {"0.5 eV": 84, "0.75 eV": 70, "1 eV": 70, "1.25 eV": 38, "1.5 eV": 23, "2 eV": 16, "3 eV": 7.4, "5 eV": 17}, "plasmonic_quality_−ε1/ε2_at_633_nm": 0.3, "colour_CIELAB": {"L*": 78, "a*": -1, "b*": 17, "C*": 17}, "sunlight_absorbed_by_an_opaque_piece_percent": 40, "daylight_through_a_10_nm_film_percent": 32, "width_of_hyperbolic_range_eV": 0.0, "absorption_of_a_small_sphere_in_water_um2_per_um3": {"400 to 700 nm": 20, "700 to 1350 nm": 4.5}, "mean_interband_ε2_from_800_to_2500_nm": 56}, "structure": {"cell": {"a": 3.172, "c": 15.829}, "sites": [["Sc", "2g", 0, 0, 0.1023], ["Sc", "2g", 0, 0, 0.3068], ["Ir", "1c", 0.5, 0.5, 0], ["Ir", "2h", 0.5, 0.5, 0.2046], ["Ir", "2h", 0.5, 0.5, 0.4096], ["Al", "1b", 0, 0, 0.5]], "relaxed_in": "r²SCAN", "starting_structure": "a calculated one from the Alexandria database"}, "ground_state": {"method": "r²SCAN", "program": "dft", "energy_above_hull_meV_per_atom": 23, "magnetic_order": "none"}, "notes_on_the_results": {"notes": ["The free electrons' plasma energy is 2.54 eV (3.0 across c and 1.3 along c). The plasmon is given for light polarised across c, where the crystal conducts best. That polarisation's ε₁ first rises through zero at 0.73 eV, but with an ε₂ of 59 that is too damped to count as a plasmon. The lowest zero that is sharp, or has little loss, is the plasmon at 14.56 eV.", "Up to 8 eV, the mean ε₂ of the transitions between bands has a local peak of 18 at 4.8 eV. For light polarised across c, the ε₂ of the transitions between bands is already over 1 at 0.3 eV, the lowest energy that is looked at, so no onset is given. A clear window, in which it stays under 1 just above the plasmon, is looked for only where the plasmon lies under 5 eV.", "At 633 nm, depending on the polarisation, it reflects 57% across c and 61% along c, a contrast of 5 points by the unrounded values.", "Between 0.5 and 5 eV, a small sphere of it in water absorbs with its most prominent peak at 2.78 eV, where its cross-section for each volume is 27 μm² per μm³ and ε is 1.1 + 7.3i for the polarisation that absorbs most. The sphere's plasmon needs ε₁ near −3.5 and a small ε₂.", "From 0.3 eV, the lowest energy that is looked at, to 0.72 eV, ε₁ is negative for one polarisation and positive for another, and that is the widest of several such stretches. But to count as hyperbolic it has to be larger in size than ε₂ in both, and no such range is 0.05 eV wide. Within that stretch it comes nearest at 0.32 eV, where ε is −78 + 155i across c and 104 + 143i along c."]}, "run_times": {"this_property": ["r²SCAN single point with independent-particle optics (10 atoms, 392 k-points, 162 bands, k·p interpolation between the k-points): 1.8 min on 4 vCPUs (AMD EPYC)."]}}